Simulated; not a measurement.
{"formula": "MgPtO3", "space_group": "R3c", "property": "relaxed structure and formation energy", "method": {"name": "r²SCAN", "program": "our DFT code", "known_error": "On oxides and halides in our tests, it missed measured formation enthalpies by 0.07 eV per atom and volumes by 1% on average. Its competing phases and elements may have used any of our builds. Put on one zero, their energies agreed within 0.13 meV per atom in nine of ten, but about one magnetic run in fifty ended in another state."}, "notes": ["A learned potential took the relaxation's first steps, and DFT finished it. No distortion of lower symmetry was looked for, except any that an order of spins or orbitals brings, so the crystal may be unstable against one.", "The values with spin–orbit coupling rest on a further run, with no atom moved. All the others leave it out. In our tests on six compounds, our DFT code and VASP differed by 0.01 eV per atom on average in the coupling's effect on the formation energy.", "The hull is built from a list of measured and predicted phases of these elements, in the same method. Most of those were relaxed by a learned potential and then loosely by DFT, which in a few left the potential's cell as it was.", "In our tests the cohesive energies of 22 transition metals missed by 0.4 eV per atom on average, and a compound carries its elements' errors in proportion.", "The formation energy is relative to hcp Mg, fcc Pt and O₂ molecules.", "In our tests on compounds of Rh, Ir, Pd, Pt or Au with oxygen or a halogen, the gap in r²SCAN was typically 30 to 50% narrower than HSE06's, which may itself be too wide."], "values": {"formation_energy_eV_per_atom": -1.573, "energy_above_hull_meV_per_atom": 21, "cohesive_energy_eV_per_atom": 4.76, "band_gap_eV": 1.61, "gap_is_direct": false, "least_direct_gap_eV": 1.62, "density_g_per_cm3": 8.46, "volume_Å3_per_atom": 10.5, "magnetic_order": "none", "formation_energy_with_spin_orbit_eV_per_atom": -1.589, "band_gap_with_spin_orbit_eV": 1.52, "least_direct_gap_with_spin_orbit_eV": 1.58, "dimensions_of_bonding": 3, "is_polar": true, "nearest_neighbours_Å": {"Mg–O": 2.0, "Pt–O": 2.03}, "neighbours": {"Mg": "6 O (3 at 2.00 and 3 at 2.13 Å) [MgO₆ octahedron, angles 78 to 104°]", "Pt": "6 O (3 at 2.03 and 3 at 2.04 Å) [PtO₆ octahedron, angles 82 to 99°]", "O": "2 Mg at 2.00 and 2.13 Å and 2 Pt at 2.03 and 2.04 Å"}, "shortest_distances_of_other_pairs_Å": {"Mg–Pt": 2.78, "Mg–Mg": 3.75, "Pt–Pt": 3.75}, "lowest_mixture_of_other_formulas": [{"formula": "Mg2PtO4", "space_group": "C2", "share_of_atoms": 0.7, "formation_energy_eV_per_atom": -2.009, "structure_is_by_analogy": true}, {"formula": "PtO2", "space_group": "Pnnm", "share_of_atoms": 0.3, "formation_energy_eV_per_atom": -0.625, "structure_is_from": "the Materials Project"}], "energy_above_that_mixture_meV_per_atom": 21}, "structure": {"cell": {"a": 5.149, "c": 13.722}, "sites": [["Mg", "6a", 0, 0, 0], ["Pt", "6a", 0, 0, 0.2027], ["O", "18b", 0.0348, 0.3631, 0.273]], "relaxed_in": "r²SCAN", "before_relaxation": {"source": "a calculated one from the Open Quantum Materials Database", "space_group": "R3c", "cell": {"a": 5.171, "c": 13.741}, "sites": [["Mg", "6a", 0, 0, 0], ["Pt", "6a", 0, 0, 0.2033], ["O", "18b", 0.0326, 0.3647, 0.2724]]}}, "notes_on_the_results": {"notes": ["Through its 6 O, Mg shares a face with 1 Pt, edges with 3 Pt, and corners with 6 Mg (Mg–O–Mg 130°) and 3 Pt. Through its 6 O, Pt shares a face with 1 Mg, edges with 3 Mg, and corners with 3 Mg and 6 Pt (Pt–O–Pt 134°).", "An estimate puts this formula's other structure higher. It rests on a stored DFT result in our DFT code's r²SCAN+rVV10, shifted by a fit to the scale of our DFT code's r²SCAN. Only the shift depends on a structure that a learned potential relaxed. The nearest is in space group Cmcm, and is estimated to lie about 60 meV per atom higher.", "The relaxed crystal is itself among the listed phases, one from OQMD.", "No moments survive from a start with parallel spins.", "The band gap is indirect, from a point near k = (0.17, 0.41, 1) to the zone-boundary point k = (0, 0.5, 1). At their nearest, the two edges' k-points lie 0.21 Å⁻¹ apart. The least direct gap lies at the zone-boundary point k = (0, 0.5, 1). Here k is in the reciprocal axes of the conventional cell."]}, "run_times": {"relaxation_and_ground_state": ["The learned potential PET-MAD, first guess at the structure, which DFT may not use (10 atoms): 14 s on 4 vCPUs (AMD EPYC).", "Our DFT code, r²SCAN single point, 3 runs (10 atoms): from 5 s (4×4×4 k-mesh) to 12 s (108 k-points, spin-polarised) on 4 vCPUs (Intel Xeon), summing to 24 s.", "Our DFT code, r²SCAN relaxation (10 atoms, 108 k-points, 5 steps): 4 s on 16 vCPUs (AMD EPYC).", "Our DFT code, r²SCAN single point with band energies, 3 runs (10 atoms, 108 k-points): from 6 s (bands at 14 k-points) to 8 s (bands at 67 k-points) on 4 vCPUs (Intel Xeon), summing to 21 s.", "Our DFT code, r²SCAN+SOC single point with band energies (10 atoms, 4×4×4 k-mesh, bands at 10 k-points): 9 s on 4 vCPUs (Intel Xeon 6975P-C).", "Together these used 5.6 vCPU-minutes."]}}